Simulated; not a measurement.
{"material": "A monolayer of GeS, of SnS's type, at −4% biaxial strain", "series": ["A monolayer of GeS: the biaxial strain changes"], "method": "Plane-wave PAW DFT in VASP, with static nuclei and a dipole correction, for a free-standing layer. It's relaxed in r²SCAN+rVV10 at 600 eV and 10×10 k-points, and everything is relaxed again in each of r²SCAN, PBEsol and LDA. In PBEsol and LDA, in which some of its forms have small gaps, the energies of its path and forms are instead from single points on those structures, with 20×20 k-points. The strain is from each method's own relaxed lattice (positive is tensile), and is held. No larger cell was tried, so an antipolar or other form could lie lower. HSE06 gives single points on the r²SCAN+rVV10 structures, at 350 eV and 8×8 k-points. Levels are generalised Kohn–Sham ones, on the mesh and the lines of symmetry, or for HSE06 on its mesh and at the main method's edges and valleys. Spin–orbit coupling is left out unless it's named, and starts with spin were tried in r²SCAN+rVV10. The layer's type of structure is assumed, and it may never have been made in that form. The polar form is tested by shaking it and relaxing it again without symmetry, in one cell. A reversal is the same in every cell, on the polar form's lattice. Its path is a climbing-image elastic band without symmetry, by way of the lowest of several forms that lie midway between the polarities. Any other of those that lies under that band's top gets a band too, and the lowest top, to within 1%, is the barrier. It's tested for a lower way beside it, by its curvatures or, if it's a midway form, by a shake. HSE06's barrier is only the highest of its energies at the summits and wells of r²SCAN+rVV10's path, and not its own saddle's. Real layers switch by nuclei and moving walls, so the barrier gives no coercive field or Curie temperature. The FFT grids are set by hand, so that compared runs share them, and VASP warns wherever one is under its accurate size.", "definitions": "The layer has two puckered planes, in a rectangular cell of 4 atoms. Its polar shift is the metals' along x (armchair), against the chalcogens that they face across the layer. The polarisation is the dipole per area, from Berry phases on the straight way from no shift, and the effective charge is a metal's share of that dipole over the shift. The barrier is the top of the path over the polar form, with that form's lattice held.", "known_errors": ["Against measurements, r²SCAN+rVV10's mean absolute error, as a share of their mean, is 0.4% for lattice constants (16 values; 8% in changes between like cases, with 15 of 16 the right way; mark met); 21% for polar displacements in the types of NbOI₂ and CuInP₂S₆ (8 values, mostly too low; 33% in changes between like cases, with 5 of 5 the right way; mark missed); 5% for the metals' pairing in NbOI₂'s type (3 values, mostly too high; 16% in changes between like cases, with 3 of 3 the right way; mark met); and it's right on whether one cell is polar, antipolar or centred for 17 of 17 compounds (mark met). The marks are our own, and were set beforehand. Nearly all those measurements are of bulk crystals, and some at room temperature. They don't include the lattices of SnS, SnSe, GeS or GeSe, on which the methods differ far more.", "Polarisations and barriers weren't checked against measurements. In an early sample of these monolayers, r²SCAN+rVV10's barriers differ from the RPA's by 4.6% (4 cases, mostly above, and 8% at worst). A barrier depends steeply on the lattice. Repeats with other shakes and four times the search found no lower form, and moved the relaxed barriers by up to 0.2 meV a cell in SnS, GeSe and In₂Se₃, and 2.5 meV (0.9%) in CuInP₂S₆.", "In an early sample, Quantum ESPRESSO differs from VASP by 0.1% (2 cases, mostly below, and 0.8% at worst) in the polarisation, and 3.0% (2 cases, and 47% at worst) in the barrier. Each such percentage is the sum of the differences' sizes over the sum of the values'. A later case can differ by more than the sample's worst.", "Band edges and gaps weren't checked against measurements. These methods' gaps, HSE06's included, are usually under a free layer's quasiparticle gap."], "doubts": ["Some of these results are doubtful; see the notes after them."], "verdict": {"r²SCAN+rVV10": "The polar form is a local minimum.", "r²SCAN": "The polar form is a local minimum.", "PBEsol": "The polar form is a local minimum.", "LDA": "The polar form is a local minimum.", "methods_agree_on_whether_it_has_a_stable_polar_form": "yes"}, "form_relaxed_from_a_polar_start": {"r²SCAN+rVV10": {"lattice_A": [4.412, 3.393], "thickness_A": 2.66, "polar_shift_A": 0.584}, "r²SCAN": {"lattice_A": [4.502, 3.394], "thickness_A": 2.65, "polar_shift_A": 0.628}, "PBEsol": {"lattice_A": [3.87, 3.587], "thickness_A": 2.42, "polar_shift_A": 0.23}, "LDA": {"lattice_A": [3.806, 3.566], "thickness_A": 2.41, "polar_shift_A": 0.206}, "r²SCAN+rVV10_bonds_A": ["Ge: 2 S at 2.37, 1 S at 2.41, 2 S at 3.28"], "tension_along_x_and_y_N_per_m": {"r²SCAN+rVV10": [-2.06, -3.73], "r²SCAN": [-1.84, -3.5], "PBEsol": [-3.0, -4.26], "LDA": [-3.42, -4.62]}, "polarisation_pC_per_m": {"r²SCAN+rVV10": 572.0, "r²SCAN": 583.0, "PBEsol": 327.0, "LDA": 314.0, "HSE06": 569.0}, "effective_charge_e": {"r²SCAN+rVV10": 4.6, "r²SCAN": 4.4, "PBEsol": 6.2, "LDA": 6.5, "HSE06": 4.6}, "gap_eV": {"r²SCAN+rVV10": 1.475, "r²SCAN": 1.662, "PBEsol": 0.55, "PBEsol with spin–orbit coupling": 0.511, "LDA": 0.503, "HSE06": 1.922}, "valence_and_conduction_edges_against_the_vacuum_above_eV": {"r²SCAN+rVV10": [-5.119, -3.644], "r²SCAN": [-5.23, -3.568], "PBEsol": [-3.896, -3.347], "PBEsol with spin–orbit coupling": [-3.897, -3.386], "LDA": [-3.963, -3.46], "HSE06": [-5.301, -3.379]}, "their_places": {"r²SCAN+rVV10": ["0.78 of the way from Γ to X", "Γ"], "PBEsol with spin–orbit coupling": ["0.80 of the way from Γ to X", "0.82 of the way from Γ to Y"], "HSE06": ["0.78 of the way from Γ to X", "Γ"]}}, "other_forms'_energies_on_that_lattice_meV_per_cell": {"with no polar shift": {"r²SCAN+rVV10": 671.71, "r²SCAN": 804.61, "PBEsol": 31.42, "LDA": 22.57, "HSE06": 643.29}, "with the shift turned along y": {"r²SCAN+rVV10": "relaxes to no shift", "r²SCAN": 804.48, "PBEsol": "relaxes to no shift", "LDA": "relaxes to no shift"}, "with the cell's two metals shifted opposite ways": {"r²SCAN+rVV10": 246.97, "r²SCAN": 258.93, "PBEsol": "relaxes to no shift", "LDA": "relaxes to no shift"}, "relaxed from a start with the two planes slid opposite ways, and the metals close together between the chalcogens": {"r²SCAN+rVV10": 80.26, "r²SCAN": 106.95, "PBEsol": 67.95, "LDA": 103.51}}, "reversal_with_the_lattice_held": {"barrier_meV_per_cell": {"r²SCAN+rVV10": 491.72, "r²SCAN": 573.51, "PBEsol": 31.42, "LDA": 22.57, "HSE06": 461.23}, "methods_agree_that_the_top_is_above_the_polar_form": "yes", "route": {"r²SCAN+rVV10": "By the form with the cell's two metals shifted opposite ways, with a top on each side of that.", "r²SCAN": "By the form with the cell's two metals shifted opposite ways, with a top on each side of that.", "PBEsol": "By the form with no polar shift, which is its top to within 0.5 meV.", "LDA": "By the form with no polar shift, which is its top to within 0.5 meV."}, "r²SCAN+rVV10_path": {"note": "The second half is the first one's image.", "distance_over_all_atoms_A": [0.0, 0.18, 0.37, 0.56, 0.83, 1.25], "energy_meV_per_cell": [0.0, 67.2, 326.7, 491.7, 314.1, 247.0], "polar_shift_A": [0.58, 0.49, 0.35, 0.21, 0.04, 0.0], "bonds_at_the_top_A": ["Ge: 1 S at 2.34, 1 S at 2.69, 1 S at 2.78, 1 S at 2.80, 1 S at 2.88", "Ge: 1 S at 2.37, 1 S at 2.42, 1 S at 2.43, 2 S at 3.18"], "largest_force_left_at_the_top_eV_per_A": 0.009}}, "r²SCAN+rVV10_structure_relaxed_from_a_polar_start": {"cell_A": [[4.4121, 0.0, 0.0], [0.0, 3.3935, 0.0], [0.0, 0.0, 17.0]], "fractional_positions": {"Ge": "0.1116 0.0000 0.5782; 0.6116 0.5000 0.4218", "S": "0.4793 0.5000 0.5596; 0.9793 0.0000 0.4404"}}, "notes_on_the_results": {"doubts": ["In r²SCAN+rVV10 and r²SCAN the Berry phase can't be followed from no shift, as when the gap closes on the way. A polarisation is then given only if its last points are smooth, on the smallest branch that points the way in which it grows.", "In r²SCAN+rVV10 and r²SCAN the gap closes with no polar shift or at the top, so those energies depend more on the k-mesh."]}, "run_times": ["r²SCAN+rVV10 relaxation in VASP (4 atoms): 582 s on 32 vCPUs (AMD EPYC).", "r²SCAN+rVV10 relaxation in VASP, 8 runs (4 atoms): 236 to 789 s each on 16 vCPUs (AMD EPYC, Intel Xeon).", "r²SCAN+rVV10 single point and bands in VASP (4 atoms): 228 s on 32 vCPUs (Intel Xeon).", "r²SCAN+rVV10 elastic band in VASP, 2 runs (4 atoms): 1,400 to 1,848 s each on 32 vCPUs (AMD EPYC).", "r²SCAN+rVV10 Berry phases in VASP (4 atoms): 430 s on 32 vCPUs (AMD EPYC).", "r²SCAN relaxation in VASP, 8 runs (4 atoms): 365 to 818 s each on 16 vCPUs (AMD EPYC, Intel Xeon).", "r²SCAN single point and bands in VASP (4 atoms): 160 s on 32 vCPUs (AMD EPYC).", "r²SCAN elastic band in VASP, 2 runs (4 atoms): 1,829 to 2,144 s each on 32 vCPUs (AMD EPYC).", "r²SCAN Berry phases in VASP (4 atoms): 386 s on 32 vCPUs (AMD EPYC).", "PBEsol relaxation in VASP, 6 runs (4 atoms): 112 to 556 s each on 8 vCPUs (AMD EPYC).", "PBEsol single point and bands in VASP (4 atoms): 88 s on 16 vCPUs (Intel Xeon).", "PBEsol single point and bands with spin–orbit coupling in VASP (4 atoms): 369 s on 32 vCPUs (AMD EPYC).", "PBEsol relaxation in VASP, 2 runs (4 atoms): 255 to 344 s each on 16 vCPUs (AMD EPYC).", "PBEsol elastic band in VASP (4 atoms): 1,155 s on 32 vCPUs (Intel Xeon).", "PBEsol Berry phases in VASP (4 atoms): 230 s on 16 vCPUs (AMD EPYC).", "PBEsol single points in VASP, 5 runs (4 atoms): 61 to 156 s each on 16 vCPUs (AMD EPYC, Intel Xeon).", "PBEsol single points in VASP, 5 runs (4 atoms): 69 to 136 s each on 32 vCPUs (AMD EPYC, Intel Xeon).", "LDA relaxation in VASP, 6 runs (4 atoms): 98 to 508 s each on 8 vCPUs (AMD EPYC, Intel Xeon).", "LDA single point and bands in VASP (4 atoms): 99 s on 16 vCPUs (Intel Xeon).", "LDA relaxation in VASP, 2 runs (4 atoms): 360 to 406 s each on 16 vCPUs (AMD EPYC).", "LDA elastic band in VASP (4 atoms): 801 s on 32 vCPUs (AMD EPYC).", "LDA Berry phases in VASP (4 atoms): 287 s on 16 vCPUs (AMD EPYC).", "LDA single points in VASP, 5 runs (4 atoms): 71 to 112 s each on 16 vCPUs (AMD EPYC, Intel Xeon).", "LDA single points in VASP, 5 runs (4 atoms): 66 to 138 s each on 32 vCPUs (AMD EPYC, Intel Xeon).", "HSE06 single point in VASP, 4 runs (4 atoms): 359 to 1,254 s each on 32 vCPUs (AMD EPYC, Intel Xeon).", "r²SCAN+rVV10 single points with spin in VASP, 2 runs (4 atoms): 486 to 848 s each on 16 vCPUs (AMD EPYC, Intel Xeon).", "HSE06 Berry phases in VASP (4 atoms): 916 s on 16 vCPUs (Intel Xeon)."]}